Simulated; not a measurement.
{"formula": "La2MnTiO6", "space_group": "P2_1/c", "property": "refractive index and optical absorption", "method": {"name": "r²SCAN+U by independent particles, moved to HSE06's gap, without excitons, local fields, phonons or spin–orbit coupling", "program": "dft", "known_error": "We have no test on magnets, and in our tests on 54 other crystals with direct gaps over 1.2 eV, it missed the refractive index measured below the gap by 3% on average."}, "notes": ["In a magnet one shift for all transitions is crude, and those within an ion's own shell, which colour many such crystals, are missing. r²SCAN+U misplaces the f levels of La, so the transitions from or to them are unreliable.", "The onsets share the error of HSE06's gap. In our tests on 44 magnetic insulators of 3d metals, HSE06 missed the measured gap, mostly an edge of absorption, by 0.7 eV on average, and was usually too wide.", "The remaining notes are on the crystal's structure and ground state.", "In our tests on oxides of divalent Mn or Ni, the gap in r²SCAN with a U was mostly too narrow, by up to 1.8 eV.", "r²SCAN+U can choose the wrong magnetic order, or give one to a crystal that really has none."], "values": {"refractive_index_at_long_wavelengths": 2.18, "electronic_permittivity": 4.77, "refractive_index_at_589_nm": 2.25, "refractive_index_at_589_nm_by_polarisation": {"at 46° from c": 2.24, "along b": 2.26, "at 11° from a": 2.26}, "birefringence_at_long_wavelengths": 0.026, "birefringence_at_589_nm": 0.027, "abbe_number": 21, "onset_of_direct_absorption_at_1_per_μm_eV": 3.42, "onset_above_band_gap_eV": 0.18, "onset_of_direct_absorption_at_10_per_μm_eV": 3.62, "direct_absorption_at_589_nm_per_μm": 0, "efficiency_of_an_ideal_solar_cell_0.5_μm_thick_by_direct_absorption_percent": 1.6}, "structure": {"cell": {"a": 5.606, "b": 5.723, "c": 9.736, "beta": 125.04}, "sites": [["La", "4e", 0.259, 0.0447, 0.7492], ["Mn", "2a", 0, 0, 0], ["Ti", "2d", 0.5, 0, 0.5], ["O", "4e", 0.1718, 0.0281, 0.2621], ["O", "4e", 0.2644, 0.6944, 0.0457], ["O", "4e", 0.3576, 0.2181, 0.0502]], "relaxed_in": "r²SCAN+U (U = 1.7 eV on Mn and 1.4 eV on Ti)", "starting_structure": "a calculated one from the Materials Project"}, "ground_state": {"method": "r²SCAN+U", "program": "dft", "energy_above_hull_meV_per_atom": 0, "magnetic_order": "antiferromagnetic"}, "notes_on_the_results": {"notes": ["Every transition is moved up by 1.02 eV, which makes the least direct gap 3.26 eV, as in HSE06. That is also its band gap, to within 0.02 eV.", "The transition across r²SCAN+U's least direct gap is forbidden or nearly so: its Kane energy 2|p|²/m is under 0.01 eV. The first transition at that point whose mean Kane energy is 1 eV or more lies 2.43 eV higher.", "The polarisations' onsets lie close together: their spread, from where one reaches 1 per μm to where all do, is 0.06 eV.", "Up to 10 eV, the mean ε₂, smoothed, has peaks of 2.4 at 3.8 eV and 5.5 at 6.0 eV."]}, "run_times": {"this_property": ["HSE06 single point with band energies (40 atoms, 18 k-points, bands at 8 k-points, spin-polarised): 87 s on 32 vCPUs (AMD EPYC).", "r²SCAN+U single point with independent-particle optics, 2 runs (40 atoms, 80 k-points, spin-polarised): 84 s (1 k-point for the optics, 192 empty bands) and 82 min (249 empty bands) on 16 vCPUs (AMD EPYC).", "Together these used 23 vCPU-hours."]}}